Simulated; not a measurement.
{"molecule": "WOCl", "what": "How chlorooxotungsten ionises, takes up an electron and breaks into ions, in the gas", "formula": "ClOW", "about": "Each species is calculated as one molecule in vacuum, in its lowest form found. Molecules are chosen to fill series, and some have never been made.", "series": ["The ions of MOCl, in the gas", "The ions of W(O)X, in the gas", "The ions of WOₙCl, in the gas", "The ions of WOClₙ, in the gas", "Ions by the loss of O from MOCl, in the gas", "Ions by the loss of O from W(O)X, in the gas", "Ions by the loss of O from WOClₙ, in the gas", "Ions by the loss of Cl from MOCl, in the gas", "Ions by the loss of X from W(O)X, in the gas", "Ions by the loss of Cl from WOₙCl, in the gas", "Ions by the loss of Cl from WOClₙ, in the gas"], "method": {"program": "PySCF 2.15.1, with density fitting. Our own code converges most of its orbitals, by direct minimisation, moves the atoms, and does some of its sums in a faster order.", "structures": "Relaxed in ωB97X-D3(BJ) and def2-TZVP (def2-SVP on C and H past 12 atoms), with core potentials beyond Kr, and with diffuse s and p functions for an anion. Differences of its forces gave the harmonic vibrations. Hirshfeld's charges and spins rest on spherical, spin-restricted Hartree–Fock atoms in their ground configurations, with fractional fillings.", "search": "A neutral's shapes, conformers and spins were searched with the learned potential OrbMol-v2, and then with DFT. Each ion was relaxed in its likely spins, first in def2-SVP, from the neutral's structure, from forms that the potential proposed and, with up to 8 atoms, from stretched and bent ones. It's the lowest form that any start reached, even if its bonds changed. Other isomers weren't searched for, and may lie lower.", "energies": "Differences of single points on those structures, with all electrons and scalar relativity (X2C), in x2c-TZVPPall with diffuse s, p and d functions (on H, x2c-TZVPall with a diffuse s). Each electronic state is the lowest found in ωB97X-D3(BJ), and the other methods start from it. Open shells are unrestricted, and so is a singlet where that was found to lower it. The main method is ωB97M-V, whose VV10 term is added after convergence, and B2GP-PLYP is a double hybrid. Each species has the spin that is lowest in ωB97M-V, unless all three other functionals put another lower. PBE0, and r²SCAN more so, tend to spread a hole or an extra electron too widely, which makes such ions too stable. An anion counts only if it holds its electron, in ωB97M-V and at its own structure, since the energy of one that doesn't depends on the basis.", "CCSD(T)": "On BHandHLYP's determinant of the same state, in x2c-QZVPPall with diffuse s to f functions (on H, x2c-TZVPPall with diffuse s and p). The empty orbitals are cut to the natural ones with fillings over about 10⁻⁴, and MP2 adds the rest. The valence is correlated, with the outer core of groups 1 to 12 and the filled d shell of groups 13 and 14. It isn't extrapolated to a complete basis.", "shared_terms": "Every method's value includes the same spin–orbit shift, from two-component X2C with Boettger's screening, in a split-valence basis, with 30% exact and 70% non-collinear Slater exchange, whose spin part is scaled where a transition metal's spin would otherwise change. In tests that scaling itself lowered a state by up to 0.14 eV (2% of an ionisation energy), and which states had it isn't recorded. The shift can also miss much of a degenerate level's lowering, which matters most in small radicals of heavy metals. Adiabatic values and thresholds are for 0 K, with the same unscaled zero-point energies. Vertical ones have none. An affinity is positive where the anion lies below the neutral.", "neutrals_whose_search_was_refined_in_PBE0-D3(BJ)_in_dft": ["WCl", "WO"]}, "checks_against_measurements": ["On 24 measured vertical ionisation energies of transition metals' compounds (d⁰ and d¹⁰ halides and oxides, metallocenes and two carbonyls), ωB97M-V is off by a mean of 0.22 eV (2.3%), which passes the limit of 5% that was set beforehand, as do its trends. It had no case like this one, so this counts as unchecked.", "On 23 measured adiabatic ionisation energies of transition metals' compounds (small oxides, carbonyls, Cp compounds and three monofluorides), ωB97M-V is off by a mean of 0.22 eV (2.9%), which passes the limit of 5% that was set beforehand, as do its trends. It had no case like this one, so this counts as unchecked.", "On 36 measured adiabatic electron affinities of transition metals' compounds (mostly oxides and carbonyls, with only two halides), ωB97M-V is off by a mean of 0.20 eV (9.8%), which passes the limit of 12% that was set beforehand, as do its trends. It had no case like this one, so this counts as unchecked.", "On 14 measured vertical detachment energies (two thirds of them of metal halides' closed-shell anions), ωB97M-V is off by a mean of 0.13 eV (2.7%), but that is too few to judge. It gave no value for 1 more. Its mean signed error is -2.0%, and its largest is 0.22 eV. Its differences between related molecules are 17% off, and 5 of the 5 that are clearly not zero have the right sign. The other methods' mean errors are PBE0-D3(BJ) 11.1% on 14, r²SCAN-D4 15.0% on 14, B2GP-PLYP-D3(BJ) 5.4% on 14, CCSD(T) 1.2% on 14.", "On 16 measured thresholds of dissociative ionisation (of halomethanes, three hydrides and three carbonyls), ωB97M-V is off by a mean of 0.25 eV (2.1%), which passes the limit of 3% that was set beforehand, as do its trends. It had no case like this one, so this counts as unchecked.", "Vertical affinities and the other thresholds have no check of their own."], "check_of_the_search": "120 of these molecules, of up to 25 atoms, were drawn at random and calculated again from other starts, with twice the search. Of 63 main-group ones, 59 kept their ionisation energies and adiabatic affinity within 0.05 eV (about 0.5% of an ionisation energy), and in 1 a value changed by over 0.2 eV or only one search found the ion. Of 57 with a transition metal, 54 kept their ionisation energies and adiabatic affinity within 0.05 eV (about 0.5% of an ionisation energy), and in none a value changed by over 0.2 eV or only one search found the ion.", "check_in_a_second_code": "Psi4 1.11 repeated ωB97M-V's single points for 56 small molecules drawn at random, from its own first guess and with no search for the electronic state. Of 99 adiabatic ionisation energies and affinities, 88 agree within 0.02 eV (about 0.2% of an ionisation energy, or 1% of an affinity), and 9 differ by over 0.1 eV. In 8 of those Psi4's total energies are the higher, as they would be if it stopped in a higher state. The median difference is 0.3 meV. ", "doubts": ["Some of these results are doubtful; see the notes after them."], "ionisation": {"vertical_ionisation_energy": {"eV": {"ωB97M-V": 9.11, "PBE0-D3(BJ)": 9.18, "r²SCAN-D4": 9.15, "B2GP-PLYP-D3(BJ)": 9.01, "CCSD(T)": 9.09}, "agreement": "They agree on its sign, and span 0.17 eV (2% of ωB97M-V's).", "of_which_eV": {"spin–orbit": -0.02}}, "adiabatic_ionisation_energy": {"eV": {"ωB97M-V": 8.53, "PBE0-D3(BJ)": 8.53, "r²SCAN-D4": 8.47, "B2GP-PLYP-D3(BJ)": 8.39, "CCSD(T)": 8.52}, "agreement": "They agree on its sign, and span 0.14 eV (2% of ωB97M-V's).", "of_which_eV": {"zero-point": 0.02, "spin–orbit": -0.03}}, "the_ion's_relaxation_from_the_neutral's_structure_in_ωB97M-V_eV": -0.58, "the_orbital_that_is_emptied_in_ωB97M-V": {"percent_on": {"W 6s": 43, "W 5d": 36, "O 2p": 10, "Cl 3p": 5, "beyond the free atoms' filled and partly filled shells": 6}, "rms_radius_Å": 1.6, "without_that_electron_it_is_a": "triplet"}}, "attachment": {"vertical_electron_affinity": {"eV": {"ωB97M-V": 1.88, "PBE0-D3(BJ)": 1.61, "r²SCAN-D4": 1.48, "B2GP-PLYP-D3(BJ)": 1.76, "CCSD(T)": 1.79}, "agreement": "They agree on its sign, and span 0.40 eV (21% of ωB97M-V's).", "of_which_eV": {"spin–orbit": 0.04}}, "adiabatic_electron_affinity": {"eV": {"ωB97M-V": 1.97, "PBE0-D3(BJ)": 1.65, "r²SCAN-D4": 1.5, "B2GP-PLYP-D3(BJ)": 1.86, "CCSD(T)": 1.89}, "agreement": "They agree on its sign, and span 0.47 eV (24% of ωB97M-V's).", "of_which_eV": {"zero-point": 0.01, "spin–orbit": 0.03}}, "anion's_vertical_detachment_energy": {"eV": {"ωB97M-V": 2.11, "PBE0-D3(BJ)": 1.78, "r²SCAN-D4": 1.62, "B2GP-PLYP-D3(BJ)": 1.97, "CCSD(T)": 1.97}, "agreement": "They agree on its sign, and span 0.49 eV (23% of ωB97M-V's).", "of_which_eV": {"spin–orbit": 0.05}}, "the_ion's_relaxation_from_the_neutral's_structure_in_ωB97M-V_eV": -0.09, "the_extra_electron's_orbital_in_the_relaxed_anion_in_ωB97M-V": {"percent_on": {"W 6s": 66, "W 5d": 26}, "rms_radius_Å": 2.0, "without_that_electron_it_is_a": "quartet"}}, "breaking": {"a_threshold_is": "The least energy that an electron has to bring, for two parts at rest in their lowest forms. An ion can appear later than that, since no barrier or rate of breaking is calculated, and attachment happens only at the molecule's resonances, which aren't calculated either. A negative threshold means that the step gives out energy. To break a bond into neutrals or an ion pair, an electron usually has to excite the molecule first, which can take several eV more than the energy given. Only the breaks that are listed were calculated, and another, such as one within a ligand or the loss of H2 or HX, may need less.", "breaks": [{"parts": [{"species": "WCl", "name": "tungsten monochloride", "spins": {"WCl": "sextet", "WCl⁺": "quintet", "WCl⁻": "quintet"}, "in_ωB97M-V_eV": {"adiabatic ionisation energy": 7.91, "adiabatic electron affinity": 1.68}}, {"species": "O", "name": "oxygen atom", "spins": {"O": "triplet", "O⁺": "quartet", "O⁻": "doublet"}, "in_ωB97M-V_eV": {"adiabatic ionisation energy": 13.79, "adiabatic electron affinity": 1.47}}], "thresholds": [{"bond dissociation energy at 0 K": "WOCl → WCl + O", "eV": {"ωB97M-V": 7.45, "PBE0-D3(BJ)": 7.34, "r²SCAN-D4": 7.66, "B2GP-PLYP-D3(BJ)": 7.78, "CCSD(T)": 7.62}, "agreement": "They agree on its sign, and span 0.44 eV (6% of ωB97M-V's).", "of_which_eV": {"zero-point": -0.07, "spin–orbit": 0.06}}, {"dissociative ionisation": "e⁻ + WOCl → WCl⁺ + O + 2 e⁻", "eV": {"ωB97M-V": 15.36, "PBE0-D3(BJ)": 15.31, "r²SCAN-D4": 15.64, "B2GP-PLYP-D3(BJ)": 15.62, "CCSD(T)": 15.53}, "agreement": "They agree on its sign, and span 0.33 eV (2% of ωB97M-V's).", "of_which_eV": {"zero-point": -0.07, "spin–orbit": -0.05}, "dissociation_energy_of_WOCl⁺_into_these_in_ωB97M-V_eV": 6.83}, {"dissociative ionisation": "e⁻ + WOCl → WCl + O⁺ + 2 e⁻", "eV": {"ωB97M-V": 21.24, "PBE0-D3(BJ)": 21.17, "r²SCAN-D4": 21.35, "B2GP-PLYP-D3(BJ)": 21.42, "CCSD(T)": 21.12}, "agreement": "They agree on its sign, and span 0.30 eV (1% of ωB97M-V's).", "of_which_eV": {"zero-point": -0.07, "spin–orbit": 0.06}, "dissociation_energy_of_WOCl⁺_into_these_in_ωB97M-V_eV": 12.71}, {"dissociative attachment": "e⁻ + WOCl → WCl⁻ + O", "eV": {"ωB97M-V": 5.77, "PBE0-D3(BJ)": 5.99, "r²SCAN-D4": 6.37, "B2GP-PLYP-D3(BJ)": 6.23, "CCSD(T)": 5.95}, "agreement": "They agree on its sign, and span 0.60 eV (10% of ωB97M-V's).", "of_which_eV": {"zero-point": -0.08, "spin–orbit": -0.19}, "dissociation_energy_of_WOCl⁻_into_these_in_ωB97M-V_eV": 7.74}, {"dissociative attachment": "e⁻ + WOCl → WCl + O⁻", "eV": {"ωB97M-V": 5.98, "PBE0-D3(BJ)": 5.97, "r²SCAN-D4": 6.17, "B2GP-PLYP-D3(BJ)": 6.4, "CCSD(T)": 6.23}, "agreement": "They agree on its sign, and span 0.43 eV (7% of ωB97M-V's).", "of_which_eV": {"zero-point": -0.07, "spin–orbit": 0.06}, "dissociation_energy_of_WOCl⁻_into_these_in_ωB97M-V_eV": 7.95}, {"ion pair": "e⁻ + WOCl → WCl⁺ + O⁻ + e⁻", "eV": {"ωB97M-V": 13.89, "PBE0-D3(BJ)": 13.95, "r²SCAN-D4": 14.15, "B2GP-PLYP-D3(BJ)": 14.25, "CCSD(T)": 14.14}, "agreement": "They agree on its sign, and span 0.36 eV (3% of ωB97M-V's).", "of_which_eV": {"zero-point": -0.07, "spin–orbit": -0.05}}]}, {"parts": [{"species": "WO", "name": "tungsten monoxide", "spins": {"WO": "triplet", "WO⁺": "quartet", "WO⁻": "quartet"}, "in_ωB97M-V_eV": {"adiabatic ionisation energy": 8.07, "adiabatic electron affinity": 0.99}}, {"species": "Cl", "name": "chlorine atom", "spins": {"Cl": "doublet", "Cl⁺": "triplet", "Cl⁻": "singlet"}, "in_ωB97M-V_eV": {"adiabatic ionisation energy": 12.99, "adiabatic electron affinity": 3.59}}], "thresholds": [{"bond dissociation energy at 0 K": "WOCl → WO + Cl", "eV": {"ωB97M-V": 4.42, "PBE0-D3(BJ)": 4.71, "r²SCAN-D4": 4.97, "B2GP-PLYP-D3(BJ)": 4.47, "CCSD(T)": 4.36}, "agreement": "They agree on its sign, and span 0.61 eV (14% of ωB97M-V's).", "of_which_eV": {"zero-point": -0.03, "spin–orbit": -0.07}}, {"dissociative ionisation": "e⁻ + WOCl → WO⁺ + Cl + 2 e⁻", "eV": {"ωB97M-V": 12.5, "PBE0-D3(BJ)": 12.45, "r²SCAN-D4": 12.55, "B2GP-PLYP-D3(BJ)": 12.35, "CCSD(T)": 12.32}, "agreement": "They agree on its sign, and span 0.23 eV (2% of ωB97M-V's).", "of_which_eV": {"zero-point": -0.03, "spin–orbit": -0.03}, "dissociation_energy_of_WOCl⁺_into_these_in_ωB97M-V_eV": 3.96}, {"dissociative ionisation": "e⁻ + WOCl → WO + Cl⁺ + 2 e⁻", "eV": {"ωB97M-V": 17.41, "PBE0-D3(BJ)": 17.69, "r²SCAN-D4": 18.0, "B2GP-PLYP-D3(BJ)": 17.36, "CCSD(T)": 17.26}, "agreement": "They agree on its sign, and span 0.74 eV (4% of ωB97M-V's).", "of_which_eV": {"zero-point": -0.03, "spin–orbit": -0.04}, "dissociation_energy_of_WOCl⁺_into_these_in_ωB97M-V_eV": 8.88}, {"dissociative attachment": "e⁻ + WOCl → WO⁻ + Cl", "eV": {"ωB97M-V": 3.44, "PBE0-D3(BJ)": 3.66, "r²SCAN-D4": 3.81, "B2GP-PLYP-D3(BJ)": 3.63, "CCSD(T)": 3.43}, "agreement": "They agree on its sign, and span 0.38 eV (11% of ωB97M-V's).", "of_which_eV": {"zero-point": -0.04, "spin–orbit": -0.17}, "dissociation_energy_of_WOCl⁻_into_these_in_ωB97M-V_eV": 5.41}, {"dissociative attachment": "e⁻ + WOCl → WO + Cl⁻", "eV": {"ωB97M-V": 0.84, "PBE0-D3(BJ)": 1.2, "r²SCAN-D4": 1.4, "B2GP-PLYP-D3(BJ)": 0.96, "CCSD(T)": 0.84}, "agreement": "They agree on its sign, and span 0.56 eV (67% of ωB97M-V's).", "of_which_eV": {"zero-point": -0.03, "spin–orbit": -0.03}, "dissociation_energy_of_WOCl⁻_into_these_in_ωB97M-V_eV": 2.81}, {"ion pair": "e⁻ + WOCl → WO⁺ + Cl⁻ + e⁻", "eV": {"ωB97M-V": 8.91, "PBE0-D3(BJ)": 8.93, "r²SCAN-D4": 8.98, "B2GP-PLYP-D3(BJ)": 8.84, "CCSD(T)": 8.8}, "agreement": "They agree on its sign, and span 0.18 eV (2% of ωB97M-V's).", "of_which_eV": {"zero-point": -0.03, "spin–orbit": 0.01}}]}], "notes": ["In ωB97M-V the lowest dissociative ionisation here is e⁻ + WOCl → WO⁺ + Cl + 2 e⁻, at 12.50 eV. It's the lowest in the other methods too.", "In ωB97M-V the lowest dissociative attachment here is e⁻ + WOCl → WO + Cl⁻, at 0.84 eV. It's the lowest in the other methods too."]}, "structures": [{"species": "WOCl", "spin": "quartet", "⟨S²⟩_in_ωB97M-V": 3.77, "spins_relaxed": ["doublet", "quartet"], "electronic_energies_of_other_low_spins_over_this_one_eV": {"doublet": {"ωB97M-V": 0.44, "PBE0-D3(BJ)": 0.55, "r²SCAN-D4": 0.37, "B2GP-PLYP-D3(BJ)": 0.46, "note": "This is a mixture of spins (⟨S²⟩ is 1.55 in ωB97M-V), so the pure doublet's gap may differ much."}}, "starts_relaxed": {"by the learned potential": 18, "by DFT": 10}, "in_ωB97X-D3(BJ)": {"parts": [{"part": "W", "count": 1, "Hirshfeld_charge_e": 0.52, "Hirshfeld_spin": 2.94}, {"part": "O", "count": 1, "distances_Å": {"W–O": 1.686}, "Hirshfeld_charge_e": -0.33, "Hirshfeld_spin": -0.01}, {"part": "Cl", "count": 1, "distances_Å": {"W–Cl": 2.3}, "Hirshfeld_charge_e": -0.2, "Hirshfeld_spin": 0.07}], "angles_degrees": {"Cl–W–O": [140]}, "zero_point_energy_eV": 0.097, "harmonic_wavenumbers_cm⁻¹": "126 389 1055", "atoms_Å": "W 0.000 0.000 0.000; O -0.624 0.389 1.517; Cl 1.108 -1.704 -1.077"}}, {"species": "WOCl⁺", "spin": "triplet", "⟨S²⟩_in_ωB97M-V": 2.01, "spins_relaxed": ["singlet", "triplet", "quintet"], "electronic_energies_of_other_low_spins_over_this_one_eV": {"singlet": {"ωB97M-V": 0.28, "PBE0-D3(BJ)": 0.34, "r²SCAN-D4": 0.22, "B2GP-PLYP-D3(BJ)": 0.28, "note": "This is a mixture of spins (⟨S²⟩ is 0.96 in ωB97M-V), so the pure singlet's gap may differ much. It's probably about twice as large."}}, "starts_relaxed": {"by the learned potential": 60, "by DFT": 18}, "in_ωB97X-D3(BJ)": {"parts": [{"part": "W", "count": 1, "Hirshfeld_charge_e": 1.09, "Hirshfeld_spin": 1.95}, {"part": "O", "count": 1, "distances_Å": {"W–O": 1.642}, "Hirshfeld_charge_e": -0.15, "Hirshfeld_spin": -0.05}, {"part": "Cl", "count": 1, "distances_Å": {"W–Cl": 2.185}, "Hirshfeld_charge_e": 0.06, "Hirshfeld_spin": 0.1}], "angles_degrees": {"Cl–W–O": [111]}, "zero_point_energy_eV": 0.114, "harmonic_wavenumbers_cm⁻¹": "209 474 1148", "atoms_Å": "W 0.000 0.000 0.000; O -0.498 0.045 1.563; Cl 0.976 -1.904 -0.445"}}, {"species": "WOCl⁻", "spin": "triplet", "⟨S²⟩_in_ωB97M-V": 2.03, "spins_relaxed": ["singlet", "triplet", "quintet"], "electronic_energies_of_other_low_spins_over_this_one_eV": {"singlet": {"ωB97M-V": 0.36, "PBE0-D3(BJ)": 0.26, "r²SCAN-D4": -0.07, "B2GP-PLYP-D3(BJ)": 0.27, "note": "This is a mixture of spins (⟨S²⟩ is 1.00 in ωB97M-V), so the pure singlet's gap may differ much. It's probably about twice as large."}}, "starts_relaxed": {"by the learned potential": 60, "by DFT": 18}, "in_ωB97X-D3(BJ)": {"parts": [{"part": "W", "count": 1, "Hirshfeld_charge_e": -0.16, "Hirshfeld_spin": 2.04}, {"part": "O", "count": 1, "distances_Å": {"W–O": 1.717}, "Hirshfeld_charge_e": -0.46, "Hirshfeld_spin": -0.06}, {"part": "Cl", "count": 1, "distances_Å": {"W–Cl": 2.391}, "Hirshfeld_charge_e": -0.38, "Hirshfeld_spin": 0.02}], "angles_degrees": {"Cl–W–O": [159]}, "zero_point_energy_eV": 0.084, "harmonic_wavenumbers_cm⁻¹": "58 308 992", "atoms_Å": "W 0.000 0.000 0.000; O -0.476 1.165 1.169; Cl 1.448 -1.261 -1.424"}}], "notes_on_the_results": {"doubts": ["CCSD(T) is unsure, since its triples move it by 0.65 eV for e⁻ + WOCl → WCl + O⁺ + 2 e⁻ (and over 0.6 eV for 1 more threshold).", "The methods disagree on the spin of WOCl⁻: the singlet is lower in r²SCAN-D4, by up to 0.07 eV. The relaxed WOCl⁻ is taken as the triplet in every method.", "The methods disagree on the spin of WO: the singlet is lower in r²SCAN-D4, by up to 0.03 eV. The relaxed WO is taken as the triplet in every method."]}, "run_times": ["search over shapes, conformers and spins, with the learned potential OrbMol-v2 (3 atoms): 11 s on 4 vCPUs (Intel Xeon).", "ωB97X-D3(BJ) relaxations of a neutral species, with its vibrations, and its single points in four functionals and with spin–orbit coupling, and its ions at that structure, its Hartree–Fock orbitals and its dipole in small fields, in PySCF, 5 runs (1 to 3 atoms): 20 to 567 s each on 4 vCPUs (AMD EPYC).", "CCSD(T) in a quadruple-zeta basis, in PySCF, 9 runs (2 to 3 atoms): 101 to 404 s each on 8 vCPUs (AMD EPYC).", "search over the ions' shapes, conformers and spins, with the learned potential OrbMol-v2 (3 atoms): 30 s on 4 vCPUs (AMD EPYC).", "ωB97X-D3(BJ) relaxations of a cation, with its vibrations, and its single points in four functionals and with spin–orbit coupling, in PySCF, 5 runs (1 to 3 atoms): 7 to 815 s each on 4 vCPUs (AMD EPYC, Intel Xeon).", "ωB97X-D3(BJ) relaxations of an anion, with its vibrations, and its single points in four functionals and with spin–orbit coupling, in PySCF, 5 runs (1 to 3 atoms): 10 to 544 s each on 4 vCPUs (AMD EPYC, Intel Xeon).", "CCSD(T) in a quadruple-zeta basis, in PySCF, 9 runs (1 to 2 atoms): 5 to 152 s each on 4 vCPUs (AMD EPYC)."]}